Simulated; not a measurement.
{"series": "Adatoms on Cu(110) under 3% of biaxial compression", "what_changes": "the adatom", "about": "These values are gathered from the members' own records, and the series may have further members that aren't given here. A pair of members is compared in the methods that have both. The methods disagree on it if two put it in opposite orders, each by more than any stated margin, and it's otherwise too close to tell if one is within that margin. Signs are counted likewise. A percentage is null where the mean size is within the margin. Agreement between methods doesn't show that they're right.", "quantities": [{"quantity": "barrier for hopping, in the easiest direction, in eV", "methods_and_checks": ["Plane-wave PAW in the DFT code. Sites and paths were searched on a learned potential that was corrected to each member's first method, and were converged in every semilocal one, while any hybrid's values are single points. A barrier for hopping is the highest saddle on the lowest route that was found from the adatom's lowest site to a copy of it, less that site's energy. On flat faces, mostly of metals, r²SCAN+rVV10's barriers have a median error of 26% against 87 measurements, which misses our mark of 20%. No strained, capped, alloyed or partly covered metal was among them."], "members": [{"member": "Al", "note": "Its own record lists a doubt, and the adatom is only metastable on the surface.", "r²SCAN+rVV10": 0.148, "PBEsol": 0.15}, {"member": "Ti", "note": "Its own record lists a doubt, and the adatom is only metastable on the surface. A rearranged structure has an adsorption energy of -4.07 eV in r²SCAN+rVV10.", "r²SCAN+rVV10": 0.18, "PBEsol": 0.08, "RPBE": 0.125}, {"member": "Mn", "r²SCAN+rVV10": 0.144, "PBEsol": 0.173, "RPBE": 0.143}, {"member": "Co", "r²SCAN+rVV10": 0.223}, {"member": "Cu", "r²SCAN+rVV10": 0.248, "PBEsol": 0.261, "RPBE": 0.207}, {"member": "Mo", "note": "Its own record lists a doubt, and the adatom is only metastable on the surface. A rearranged structure has an adsorption energy of -3.30 eV in r²SCAN+rVV10.", "r²SCAN+rVV10": 0.156, "PBEsol": 0.208, "RPBE": 0.209}, {"member": "Ru", "note": "Its own record lists a doubt, and the adatom is only metastable on the surface. A rearranged structure has an adsorption energy of -4.60 eV in r²SCAN+rVV10.", "r²SCAN+rVV10": 0.431, "RPBE": 0.353}, {"member": "Ag", "r²SCAN+rVV10": 0.28, "PBEsol": 0.295, "RPBE": 0.232}, {"member": "Ta", "note": "Its own record lists a doubt, and the adatom is only metastable on the surface. A rearranged structure has an adsorption energy of -5.97 eV in r²SCAN+rVV10.", "r²SCAN+rVV10": 0.384, "PBEsol": 0.346, "RPBE": 0.409}, {"member": "W", "note": "Its own record lists a doubt, and the adatom is only metastable on the surface. A rearranged structure has an adsorption energy of -4.76 eV in r²SCAN+rVV10.", "r²SCAN+rVV10": 0.439, "PBEsol": 0.419, "RPBE": 0.457}, {"member": "Ir", "note": "Its own record lists a doubt, and the adatom is only metastable on the surface. A rearranged structure has an adsorption energy of -6.21 eV in r²SCAN+rVV10.", "r²SCAN+rVV10": 0.354, "PBEsol": 0.304, "RPBE": 0.259}, {"member": "Pt", "note": "Its own record lists a doubt, and the adatom is only metastable on the surface.", "r²SCAN+rVV10": 0.479, "PBEsol": 0.487, "RPBE": 0.439}, {"member": "Au", "r²SCAN+rVV10": 0.417, "PBEsol": 0.421, "RPBE": 0.345}], "agreement": {"margin": 0.02, "all methods": {"on_each_member's_sign": {"agree": 12, "disagree": 0}, "on_each_pair's_order": {"agree": 51, "disagree": 5, "too_close_to_tell": 9}}, "PBEsol against r²SCAN+rVV10": {"on_each_member's_sign": {"agree": 11, "disagree": 0}, "on_each_pair's_order": {"agree": 47, "disagree": 3, "too_close_to_tell": 5}, "mean_difference": -0.00773, "mean_absolute_difference_as_percent_of_the_mean_size": 10.3, "mean_absolute_difference_in_changes_between_members_as_percent_of_their_mean_size": 31.6}, "RPBE against r²SCAN+rVV10": {"on_each_member's_sign": {"agree": 11, "disagree": 0}, "on_each_pair's_order": {"agree": 46, "disagree": 3, "too_close_to_tell": 6}, "mean_difference": -0.0304, "mean_absolute_difference_as_percent_of_the_mean_size": 15.0, "mean_absolute_difference_in_changes_between_members_as_percent_of_their_mean_size": 38.4}}}, {"quantity": "barrier for hopping, in any other direction, in eV", "methods_and_checks": ["Plane-wave PAW in the DFT code. Sites and paths were searched on a learned potential that was corrected to each member's first method, and were converged in every semilocal one, while any hybrid's values are single points. A barrier for hopping is the highest saddle on the lowest route that was found from the adatom's lowest site to a copy of it, less that site's energy. On flat faces, mostly of metals, r²SCAN+rVV10's barriers have a median error of 26% against 87 measurements, which misses our mark of 20%. No strained, capped, alloyed or partly covered metal was among them."], "members": [{"member": "Al", "note": "Its own record lists a doubt, and the adatom is only metastable on the surface.", "r²SCAN+rVV10": 1.24, "PBEsol": 1.241, "RPBE": 1.07}, {"member": "Ti", "note": "Its own record lists a doubt, and the adatom is only metastable on the surface. A rearranged structure has an adsorption energy of -4.07 eV in r²SCAN+rVV10.", "r²SCAN+rVV10": 1.423, "PBEsol": 1.743, "RPBE": 1.44}, {"member": "Mn", "r²SCAN+rVV10": 1.023, "PBEsol": 1.195, "RPBE": 0.942}, {"member": "Co", "r²SCAN+rVV10": 1.35, "PBEsol": 1.621, "RPBE": 1.21}, {"member": "Ni", "r²SCAN+rVV10": 1.371, "PBEsol": 1.776, "RPBE": 1.421}, {"member": "Cu", "r²SCAN+rVV10": 1.207, "PBEsol": 1.218, "RPBE": 0.933}, {"member": "Mo", "note": "Its own record lists a doubt, and the adatom is only metastable on the surface. A rearranged structure has an adsorption energy of -3.30 eV in r²SCAN+rVV10.", "r²SCAN+rVV10": 1.256, "PBEsol": 1.819, "RPBE": 1.352}, {"member": "Ru", "note": "Its own record lists a doubt, and the adatom is only metastable on the surface. A rearranged structure has an adsorption energy of -4.60 eV in r²SCAN+rVV10.", "r²SCAN+rVV10": 1.862, "PBEsol": 2.266, "RPBE": 1.773}, {"member": "Ag", "r²SCAN+rVV10": 0.911, "PBEsol": 0.94, "RPBE": 0.649}, {"member": "Ta", "note": "Its own record lists a doubt, and the adatom is only metastable on the surface. A rearranged structure has an adsorption energy of -5.97 eV in r²SCAN+rVV10.", "r²SCAN+rVV10": 2.561, "PBEsol": 2.831, "RPBE": 2.492}, {"member": "W", "note": "Its own record lists a doubt, and the adatom is only metastable on the surface. A rearranged structure has an adsorption energy of -4.76 eV in r²SCAN+rVV10.", "r²SCAN+rVV10": 2.156, "PBEsol": 2.623, "RPBE": 2.087}, {"member": "Ir", "note": "Its own record lists a doubt, and the adatom is only metastable on the surface. A rearranged structure has an adsorption energy of -6.21 eV in r²SCAN+rVV10.", "r²SCAN+rVV10": 2.588, "PBEsol": 2.826, "RPBE": 2.344}, {"member": "Pt", "note": "Its own record lists a doubt, and the adatom is only metastable on the surface.", "r²SCAN+rVV10": 2.048, "PBEsol": 2.06, "RPBE": 1.692}, {"member": "Au", "r²SCAN+rVV10": 0.972, "PBEsol": 1.016, "RPBE": 0.667}], "agreement": {"margin": 0.02, "all methods": {"on_each_member's_sign": {"agree": 14, "disagree": 0}, "on_each_pair's_order": {"agree": 82, "disagree": 6, "too_close_to_tell": 3}}, "PBEsol against r²SCAN+rVV10": {"on_each_member's_sign": {"agree": 14, "disagree": 0}, "on_each_pair's_order": {"agree": 84, "disagree": 5, "too_close_to_tell": 2}, "mean_difference": 0.229, "mean_absolute_difference_as_percent_of_the_mean_size": 14.6, "mean_absolute_difference_in_changes_between_members_as_percent_of_their_mean_size": 34.2}, "RPBE against r²SCAN+rVV10": {"on_each_member's_sign": {"agree": 14, "disagree": 0}, "on_each_pair's_order": {"agree": 84, "disagree": 3, "too_close_to_tell": 4}, "mean_difference": -0.135, "mean_absolute_difference_as_percent_of_the_mean_size": 10.1, "mean_absolute_difference_in_changes_between_members_as_percent_of_their_mean_size": 25.3}}}, {"quantity": "barrier for exchange with a surface atom, in eV", "methods_and_checks": ["Plane-wave PAW in the DFT code. Sites and paths were searched on a learned potential that was corrected to each member's first method, and were converged in every semilocal one, while any hybrid's values are single points. In an exchange the adatom takes a surface atom's place, and that atom becomes the adatom. On flat faces, mostly of metals, r²SCAN+rVV10's barriers have a median error of 26% against 87 measurements, which misses our mark of 20%. No strained, capped, alloyed or partly covered metal was among them."], "members": [{"member": "Al", "note": "Its own record lists a doubt, and the adatom is only metastable on the surface.", "r²SCAN+rVV10": 0.148, "PBEsol": 0.15, "RPBE": 0.102}, {"member": "Ti", "note": "Its own record lists a doubt, and the adatom is only metastable on the surface. A rearranged structure has an adsorption energy of -4.07 eV in r²SCAN+rVV10.", "r²SCAN+rVV10": 0.19, "PBEsol": 0.08, "RPBE": 0.086}, {"member": "Mn", "r²SCAN+rVV10": 0.159, "PBEsol": 0.148, "RPBE": 0.101}, {"member": "Co", "r²SCAN+rVV10": 0.24, "PBEsol": 0.232, "RPBE": 0.188}, {"member": "Ni", "r²SCAN+rVV10": 0.198, "PBEsol": 0.217, "RPBE": 0.171}, {"member": "Cu", "r²SCAN+rVV10": 0.248, "PBEsol": 0.261, "RPBE": 0.207}, {"member": "Mo", "note": "Its own record lists a doubt, and the adatom is only metastable on the surface. A rearranged structure has an adsorption energy of -3.30 eV in r²SCAN+rVV10.", "r²SCAN+rVV10": 0.018, "PBEsol": 0.039, "RPBE": 0.039}, {"member": "Ru", "note": "Its own record lists a doubt, and the adatom is only metastable on the surface. A rearranged structure has an adsorption energy of -4.60 eV in r²SCAN+rVV10.", "r²SCAN+rVV10": 0.242, "PBEsol": 0.181, "RPBE": 0.168}, {"member": "Ag", "r²SCAN+rVV10": 0.317, "PBEsol": 0.317, "RPBE": 0.293}, {"member": "Ta", "note": "Its own record lists a doubt, and the adatom is only metastable on the surface. A rearranged structure has an adsorption energy of -5.97 eV in r²SCAN+rVV10.", "r²SCAN+rVV10": 0.174, "PBEsol": 0.175, "RPBE": 0.215}, {"member": "W", "note": "Its own record lists a doubt, and the adatom is only metastable on the surface. A rearranged structure has an adsorption energy of -4.76 eV in r²SCAN+rVV10.", "r²SCAN+rVV10": 0.142, "PBEsol": 0.162, "RPBE": 0.165}, {"member": "Ir", "note": "Its own record lists a doubt, and the adatom is only metastable on the surface. A rearranged structure has an adsorption energy of -6.21 eV in r²SCAN+rVV10.", "r²SCAN+rVV10": 0.119, "PBEsol": 0.074, "RPBE": 0.083}, {"member": "Pt", "note": "Its own record lists a doubt, and the adatom is only metastable on the surface.", "r²SCAN+rVV10": 0.167, "PBEsol": 0.172, "RPBE": 0.158}, {"member": "Au", "r²SCAN+rVV10": 0.243, "PBEsol": 0.25, "RPBE": 0.249}], "agreement": {"margin": 0.02, "all methods": {"on_each_member's_sign": {"agree": 13, "disagree": 0, "too_close_to_tell": 1}, "on_each_pair's_order": {"agree": 57, "disagree": 8, "too_close_to_tell": 26}}, "PBEsol against r²SCAN+rVV10": {"on_each_member's_sign": {"agree": 13, "disagree": 0, "too_close_to_tell": 1}, "on_each_pair's_order": {"agree": 64, "disagree": 5, "too_close_to_tell": 22}, "mean_difference": -0.0105, "mean_absolute_difference_as_percent_of_the_mean_size": 12.4, "mean_absolute_difference_in_changes_between_members_as_percent_of_their_mean_size": 46.4}, "RPBE against r²SCAN+rVV10": {"on_each_member's_sign": {"agree": 13, "disagree": 0, "too_close_to_tell": 1}, "on_each_pair's_order": {"agree": 58, "disagree": 5, "too_close_to_tell": 28}, "mean_difference": -0.0271, "mean_absolute_difference_as_percent_of_the_mean_size": 21.6, "mean_absolute_difference_in_changes_between_members_as_percent_of_their_mean_size": 58.4}}}, {"quantity": "adsorption energy, in eV", "methods_and_checks": ["Plane-wave PAW in the DFT code. Sites and paths were searched on a learned potential that was corrected to each member's first method, and were converged in every semilocal one, while any hybrid's values are single points. An adsorption energy is from the clean slab and the free atom, and is negative where the atom binds. Against 26 measured adsorption energies of metal atoms, nearly all on metals, r²SCAN+rVV10's median error is 26% (0.53 eV; always guessing the measured median gives 15%), and it binds too strongly in 21. That misses our mark of 10%."], "members": [{"member": "Al", "note": "Its own record lists a doubt, and the adatom is only metastable on the surface.", "r²SCAN+rVV10": -4.165, "PBEsol": -4.23, "RPBE": -3.4}, {"member": "Ti", "note": "Its own record lists a doubt, and the adatom is only metastable on the surface. A rearranged structure has an adsorption energy of -4.07 eV in r²SCAN+rVV10.", "r²SCAN+rVV10": -3.922, "PBEsol": -4.673, "RPBE": -3.592}, {"member": "Mn", "r²SCAN+rVV10": -3.097, "PBEsol": -3.382, "RPBE": -2.454}, {"member": "Co", "r²SCAN+rVV10": -3.75, "PBEsol": -4.136, "RPBE": -2.986}, {"member": "Ni", "r²SCAN+rVV10": -3.805, "PBEsol": -4.509, "RPBE": -3.321}, {"member": "Cu", "r²SCAN+rVV10": -3.703, "PBEsol": -3.664, "RPBE": -2.746}, {"member": "Mo", "note": "Its own record lists a doubt, and the adatom is only metastable on the surface. A rearranged structure has an adsorption energy of -3.30 eV in r²SCAN+rVV10.", "r²SCAN+rVV10": -3.092, "PBEsol": -3.872, "RPBE": -2.739}, {"member": "Ru", "note": "Its own record lists a doubt, and the adatom is only metastable on the surface. A rearranged structure has an adsorption energy of -4.60 eV in r²SCAN+rVV10.", "r²SCAN+rVV10": -4.425, "PBEsol": -5.157, "RPBE": -3.725}, {"member": "Ag", "r²SCAN+rVV10": -3.036, "PBEsol": -2.982, "RPBE": -2.055}, {"member": "Ta", "note": "Its own record lists a doubt, and the adatom is only metastable on the surface. A rearranged structure has an adsorption energy of -5.97 eV in r²SCAN+rVV10.", "r²SCAN+rVV10": -5.647, "PBEsol": -6.354, "RPBE": -4.955}, {"member": "W", "note": "Its own record lists a doubt, and the adatom is only metastable on the surface. A rearranged structure has an adsorption energy of -4.76 eV in r²SCAN+rVV10.", "r²SCAN+rVV10": -4.531, "PBEsol": -5.317, "RPBE": -4.028}, {"member": "Ir", "note": "Its own record lists a doubt, and the adatom is only metastable on the surface. A rearranged structure has an adsorption energy of -6.21 eV in r²SCAN+rVV10.", "r²SCAN+rVV10": -5.893, "PBEsol": -6.567, "RPBE": -5.007}, {"member": "Pt", "note": "Its own record lists a doubt, and the adatom is only metastable on the surface.", "r²SCAN+rVV10": -5.856, "PBEsol": -6.051, "RPBE": -4.763}, {"member": "Au", "r²SCAN+rVV10": -4.006, "PBEsol": -3.898, "RPBE": -2.84}], "agreement": {"margin": 0.02, "all methods": {"on_each_member's_sign": {"agree": 14, "disagree": 0}, "on_each_pair's_order": {"agree": 83, "disagree": 7, "too_close_to_tell": 1}}, "PBEsol against r²SCAN+rVV10": {"on_each_member's_sign": {"agree": 14, "disagree": 0}, "on_each_pair's_order": {"agree": 83, "disagree": 7, "too_close_to_tell": 1}, "mean_difference": -0.419, "mean_absolute_difference_as_percent_of_the_mean_size": 10.6, "mean_absolute_difference_in_changes_between_members_as_percent_of_their_mean_size": 36.4}, "RPBE against r²SCAN+rVV10": {"on_each_member's_sign": {"agree": 14, "disagree": 0}, "on_each_pair's_order": {"agree": 84, "disagree": 5, "too_close_to_tell": 2}, "mean_difference": 0.737, "mean_absolute_difference_as_percent_of_the_mean_size": 17.5, "mean_absolute_difference_in_changes_between_members_as_percent_of_their_mean_size": 27.9}}}]}